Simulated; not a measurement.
{"title": "On bare MgO(100), Hhfac hands one hfac to one Mg atom, while the rest of it bonds to an O atom", "sort": "barrier of a ligand's transfer to an oxide", "process": "A model of a step in thermal atomic layer etching. Materials and reagents are varied systematically, so this pair needn't be a known or workable etch.", "equation": "O* + Hhfac → O–H* + hfac*", "notation": "A star marks what is bound to the surface. Each gas is the one written molecule, though some would condense or form dimers, as those of Al and Ga do strongly. hfac is hexafluoroacetylacetonate.", "surface": "bare MgO(100). The reacting atom is one of the top Mg atoms, chosen for its low coordination. It starts with 5 O as neighbours. Only paths that hand the ligand to that atom were searched.", "series": [{"series": "On oxides, Hhfac hands one hfac to a metal atom, while the rest of it bonds to an O atom", "what_changes": "the surface", "here": "bare MgO(100)"}, {"series": "On the (100) face of a rock-salt oxide, Hhfac hands one hfac to a metal atom, while the rest of it bonds to an O atom", "what_changes": "the compound", "here": "MgO"}, {"series": "On bare MgO(100), HL hands one L to one Mg atom, while the rest of it bonds to an O atom", "what_changes": "the ligand L", "here": "hfac"}], "method": {"slab": "The slab was cut from the bulk crystal, with 3 planes, of which the lowest is held. Its back is bare and relaxed. For this record DFT relaxed all but the 32 held atoms of the slab's 96 (Mg₄₈O₄₈), in a periodic cell of 11.87 by 11.87 Å at 90° (1.41 nm²) that is 22.5 Å high.", "dft": "Plane-wave PAW DFT, with a cutoff of 570 eV (around which the plane waves fade out), the Γ point alone, Gaussian smearing of 0.02 eV and a dipole correction. Each gas is one molecule in a box, at the same cutoff. Structures were converged on r²SCAN+rVV10's own forces, to 0.03 eV/Å unless a doubt says otherwise, by our optimiser, in which a learned potential only chooses the next point. Each energy is then a single point with a search for lower electronic states, magnetic ones included. The values in HSE06-D3(BJ), rev-vdW-DF2, RPBE and ωB97M-V are such single points on r²SCAN+rVV10's structures, and not those methods' own minima or saddles. RPBE has no dispersion term, so can put a state that dispersion binds, as it does a large adsorbed molecule, far too high.", "search": "Paths were searched with the potential PET-MAD (PET-MAD-S 1.6, learned from r²SCAN without spin), with D3(BJ) added. From 16 choices of reacting atoms it relaxed 224 poses with the bonds half made, tried to climb from 32 of them to saddles, and drove the bonds from 20 other starts, and found 36 paths, repeats included. The choices were of these sorts: H goes to a bridging O of the same Mg atom; H goes to a bridging O that isn't bonded to that Mg atom. One of the lowest paths was then tried in DFT. A lower path, or another reaction altogether, may exist. Any barrier between the gas and the path's start wasn't searched for in DFT."}, "known_errors": ["This sort of step hasn't been checked against measurements on surfaces.", "A search with twice the effort and another seed led DFT to a highest saddle or a product over 0.1 eV lower in 8 of 28 repeated cases (by up to 1.19 eV), and to another sort of outcome in 3. On bare oxides alone, it found a lower one in 4 of 7. A finer k-mesh changed 14 cases' energies by 0.003 eV on average (0.4% of their mean size), and by at most 0.01.", "Molecules and crystals passed our check of the changes between like cases, against measured or tabulated enthalpies, which include the vibrations that these energies lack. r²SCAN+rVV10's mean errors, with their shares of the enthalpies' mean size, were 0.17 eV (5%) for 19 sublimations of halides, 0.10 eV (9%) for 13 gaseous dimers and adducts, 0.31 eV (33%) for 9 gas reactions that each exchange two to four F for Cl (half of it from InF₃ alone) and 0.33 eV (35%) for 4 reactions that form gaseous acetylacetonates. In the first two groups its values mostly lie above the enthalpies. On r²SCAN+rVV10's structures the four shares were 4, 8, 50 and 52% in HSE06-D3(BJ); 11, 10, 39 and 46% in rev-vdW-DF2; 43, 42, 41 and 53% in RPBE; 4, 5, 35 and 24% in ωB97M-V.", "Energies are electronic ones, extrapolated to no smearing, with no zero-point, thermal or entropy terms and no spin–orbit coupling. They hold for this slab and coverage, and the slab's size wasn't varied for this case."], "reacting_bonds": {"site_and_mechanism": "H goes to a bridging O of the same Mg atom", "bonds_to_form": ["O98–Mg74", "H97–O89"], "bonds_to_break": ["H97–O110"], "bonds_free_to_break_or_stay": ["O89–Mg74"]}, "outcome": "No barrier was found along this path. DFT followed it downhill to the reacted state. It starts 0.32 eV below the reactants apart, with the gas's nearest atom 3.2 Å from one of the surface's.", "values": [{"quantity": "barrier from the path's start to its end", "definition": "No saddle was found, in r²SCAN+rVV10. The other methods didn't test that.", "eV": {"r²SCAN+rVV10": 0.0}}, {"quantity": "reaction energy", "definition": "The energy of the path's end less that of the reactants apart. It's negative where the step releases energy. The product is the minimum in which this path ends, and may not be the lowest.", "eV": {"r²SCAN+rVV10": -2.2, "HSE06-D3(BJ)": -2.12, "rev-vdW-DF2": -1.67, "RPBE": -0.19, "ωB97M-V": -2.17}, "agreement": "The slab's 4 methods with dispersion agree on the sign, and span 0.53 eV, or 24% of r²SCAN+rVV10's value. RPBE, without dispersion, has the same sign as r²SCAN+rVV10."}], "states": {"about": "All of these are r²SCAN+rVV10's, unless a key names another method. An atom's number is its place in the cell, and a bonded neighbour is any atom within about 1.3 times the sum of the covalent radii, which at a saddle can be a mere contact. Energies count from the surface before the step, with any arriving gas far away. Stiff vibrations are the harmonic ones above 1300 cm⁻¹, of the atoms around the reacting bonds alone. A slab's gap and edges are those of the whole thin slab at its k-points, surface states and underside included, so they aren't the material's own. Where a molecule has no bound empty level, its LUMO is a state of its box. The dipole is the whole cell's, and is positive where its positive end is on top.", "in_order": [{"state": "the surface before the step", "is": "a minimum", "lengths_Å": {"O89–Mg74": 2.1}, "bonded_neighbours_Å": {"Mg74": "O58 2.08, O90 2.10, O89 2.10, O85 2.10, O86 2.10", "O89": "Mg74 2.10, Mg73 2.10, Mg78 2.10, Mg77 2.10, Mg41 2.12"}, "bader_charges_e": {"Mg74": 1.74, "O89": -1.74}, "gap_eV": {"r²SCAN+rVV10": 4.09, "HSE06-D3(BJ)": 4.89}, "band_edges_from_the_vacuum_eV": {"r²SCAN+rVV10": {"highest_filled": -5.45, "lowest_empty": -1.36}, "HSE06-D3(BJ)": {"highest_filled": -6.1, "lowest_empty": -1.22}}, "dipole_e_Å": 0.0}, {"state": "the arriving gas", "is": "a molecule of C₅H₂O₂F₆", "lengths_Å": {"H97–O110": 1.01}, "stiff_vibrations_per_cm": [1388, 1543, 1665, 2895], "bonded_neighbours_Å": {"H97": "O110 1.01", "O98": "C99 1.23", "O110": "H97 1.01, C105 1.31"}, "bader_charges_e": {"H97": 0.65, "O98": -1.15, "O110": -1.16}, "homo_lumo_gap_eV": {"r²SCAN+rVV10": 3.76, "HSE06-D3(BJ)": 4.67}}, {"state": "the path's start", "is": "no minimum, but the point from which DFT's free relaxation began, as the potential's search placed it", "energy_eV": -0.32, "lengths_Å": {"O98–Mg74": 3.31, "H97–O89": 3.2, "H97–O110": 1.0, "O89–Mg74": 2.1}}, {"state": "the path's end", "is": "a minimum", "energy_eV": -2.2, "lengths_Å": {"O98–Mg74": 2.24, "H97–O89": 0.98, "H97–O110": 1.94, "O89–Mg74": 2.2}, "stiff_vibrations_per_cm": [1556, 1649, 3514], "bonded_neighbours_Å": {"Mg74": "O86 2.02, O90 2.10, O85 2.13, O58 2.17, O89 2.20, O98 2.24", "O89": "H97 0.98, Mg78 2.19, Mg74 2.20, Mg41 2.20, Mg77 2.20, Mg73 2.25", "H97": "O89 0.98", "O98": "C99 1.24, Mg74 2.24", "O110": "C105 1.24, Mg77 2.25"}, "bader_charges_e": {"Mg74": 1.75, "O89": -1.54, "H97": 0.61, "O98": -1.25, "O110": -1.25, "sum over the atoms from the gas": -0.44}, "gap_eV": {"r²SCAN+rVV10": 2.68, "HSE06-D3(BJ)": 3.75}, "dipole_e_Å": -0.41, "other_bonds_since_the_reactants": "Mg70–F102, Mg77–O110 and Mg80–F108 formed"}]}, "structures": {"about": "Positions in Å of the reacting groups and the atoms that hold them, with the vacuum along +z. The minima and saddles are r²SCAN+rVV10's. The slab is periodic in its plane, so two bonded atoms may be printed a cell apart.", "the path's start": "Mg41 7.40 1.48 8.13; O58 5.91 2.96 8.13; Mg70 2.95 2.96 10.21; Mg73 5.91 -0.01 10.20; Mg74 5.91 2.96 10.23; Mg77 8.88 -0.01 10.21; Mg78 8.88 2.96 10.20; Mg80 8.88 -2.97 10.21; O85 4.43 1.47 10.25; O86 4.43 4.44 10.24; O89 7.39 1.48 10.27; O90 7.40 4.44 10.25; H97 7.07 1.65 13.44; O98 5.63 2.45 13.49; C99 5.11 1.90 14.46; C100 3.69 2.33 14.90; F101 3.73 2.81 16.16; F102 3.19 3.27 14.11; F103 2.87 1.27 14.90; C104 5.73 0.88 15.24; C105 6.98 0.49 14.89; C106 7.77 -0.55 15.67; F107 7.02 -1.10 16.63; F108 8.20 -1.52 14.86; F109 8.83 0.02 16.25; O110 7.66 0.96 13.87; H111 5.23 0.44 16.09", "the path's end": "Mg41 7.40 1.48 8.08; O58 5.93 2.95 8.15; Mg70 2.94 2.96 10.23; Mg73 5.82 -0.10 10.17; Mg74 5.85 3.04 10.31; Mg77 8.96 -0.07 10.31; Mg78 8.96 3.04 10.17; Mg80 8.88 -2.98 10.22; O85 4.43 1.45 10.21; O86 4.42 4.46 10.23; O89 7.42 1.50 10.28; O90 7.41 4.44 10.24; H97 7.44 1.50 11.26; O98 6.10 2.36 12.44; C99 5.47 1.34 12.76; C100 3.98 1.53 13.15; F101 3.85 1.60 14.48; F102 3.46 2.67 12.64; F103 3.19 0.51 12.73; C104 5.93 0.01 12.91; C105 7.25 -0.44 12.77; C106 7.45 -1.93 13.15; F107 6.43 -2.72 12.74; F108 8.59 -2.45 12.65; F109 7.52 -2.05 14.48; O110 8.27 0.20 12.43; H111 5.19 -0.72 13.21"}, "run_times": ["search for a molecule's low forms with the learned potential OrbMol-v2 (15 atoms): 82 s on 8 vCPUs (AMD EPYC).", "search for the step's paths with the learned potential PET-MAD and D3(BJ) (111 atoms): 2,480 s on 16 vCPUs (AMD EPYC).", "r²SCAN+rVV10 relaxation, with the learned potential PET-MAD choosing the steps, 8 runs (96 to 111 atoms): 31 to 400 s each on 16 vCPUs (AMD EPYC, Intel Xeon).", "r²SCAN+rVV10 single point, with a search for lower electronic states, 10 runs (96 to 111 atoms): 44 to 155 s each on 16 vCPUs (AMD EPYC, AMD EPYC 9755, Intel Xeon).", "r²SCAN+rVV10 relaxation of a molecule in the DFT code, with the learned potential PET-MAD choosing the steps (15 atoms): 44 s on 8 vCPUs (AMD EPYC).", "r²SCAN+rVV10 single point of a molecule in the DFT code, with a search for lower electronic states (15 atoms): 38 s on 8 vCPUs (AMD EPYC).", "r²SCAN+rVV10 search for saddles and their ends in the DFT code, with the learned potential PET-MAD choosing the steps (111 atoms): 351 s on 16 vCPUs (Intel Xeon).", "rev-vdW-DF2 single point of a molecule in the DFT code, with a search for lower electronic states (15 atoms): 22 s on 8 vCPUs (AMD EPYC).", "RPBE single point of a molecule in the DFT code, with a search for lower electronic states (15 atoms): 12 s on 8 vCPUs (AMD EPYC).", "HSE06-D3(BJ) single point of a molecule in the DFT code, with a search for lower electronic states, 2 runs (15 atoms): 17 to 19 s each on one H200.", "ωB97M-V single point of a molecule in the DFT code, with a search for lower electronic states, 2 runs (15 atoms): 18 to 22 s each on one H200.", "rev-vdW-DF2 single point, with a search for lower electronic states, 4 runs (96 to 111 atoms): 24 to 103 s each on 16 vCPUs (AMD EPYC, Intel Xeon).", "RPBE single point, with a search for lower electronic states, 4 runs (96 to 111 atoms): 19 to 43 s each on 16 vCPUs (AMD EPYC, Intel Xeon).", "HSE06-D3(BJ) single point, with a search for lower electronic states, 2 runs (96 to 111 atoms): 168 to 552 s each on 16 vCPUs (AMD EPYC, Intel Xeon).", "ωB97M-V single point, with a search for lower electronic states, 2 runs (96 to 111 atoms): 417 to 1,734 s each on 16 vCPUs (AMD EPYC, Intel Xeon).", "r²SCAN+rVV10 force constants by finite differences in the DFT code, 2 runs (96 to 111 atoms): 326 to 1,046 s each on 16 vCPUs (AMD EPYC, Intel Xeon).", "r²SCAN+rVV10 force constants by finite differences in the DFT code (15 atoms): 146 s on 8 vCPUs (AMD EPYC).", "search for low forms with the learned potential PET-MAD and D3(BJ), 4 runs (97 to 111 atoms): 970 to 1,930 s each on 16 vCPUs (AMD EPYC, Intel Xeon).", "search for low forms with the learned potential PET-MAD and D3(BJ) (96 atoms): 1,757 s on 32 vCPUs (AMD EPYC).", "HSE06-D3(BJ) single point, with a search for lower electronic states (96 atoms): 13 s on one H100.", "ωB97M-V single point, with a search for lower electronic states, 2 runs (96 to 111 atoms): 21 to 32 s each on one H200.", "HSE06-D3(BJ) single point, with a search for lower electronic states (111 atoms): 15 s on one H200.", "r²SCAN+rVV10 relaxation of a molecule in the DFT code, with the learned potential OrbMol-v2 choosing the steps (15 atoms): 27 s on 16 vCPUs (AMD EPYC).", "r²SCAN+rVV10 single point of a molecule in the DFT code, with a search for lower electronic states (15 atoms): 29 s on 16 vCPUs (AMD EPYC).", "rev-vdW-DF2 single point of a molecule in the DFT code, with a search for lower electronic states (15 atoms): 20 s on 16 vCPUs (AMD EPYC).", "RPBE single point of a molecule in the DFT code, with a search for lower electronic states (15 atoms): 13 s on 16 vCPUs (AMD EPYC)."]}